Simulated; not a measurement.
{"fragment": "CH3NC(CH3)NC", "formula": "C4H6N2", "face": "Cu(111)", "about": "Part of a network of reactions for the thermal atomic layer deposition of Cu on itself. The slab was cut from the crystal at rev-vdW-DF2's lattice (a = 3.608 Å), and is 6.2 Å thick, with its lowest 50% of atoms held. In rev-vdW-DF2's tests of this slab with Cl, CO and an adatom, a finer k-mesh than the energies' moved an energy of adsorption by up to 0.02 eV (1.4%), a wider cell (where the site was the same) by 0.03 eV (2.2%), and more held layers by 0.04 eV (3.0%), where the percentages are of those energies' mean size.", "method": "Plane-wave PAW DFT. rev-vdW-DF2 made the structures and vibrations, from starts that learned potentials proposed, and r²SCAN+rVV10, optB88-vdW and RPBE are single points on those structures. optB88-vdW is close kin to rev-vdW-DF2, so their agreement shows little, and RPBE has no dispersion, so it binds large fragments too weakly. A star marks what is adsorbed. Each fragment is alone in its cell on a clean face, where a film that grows is crowded and rough. Energies are electronic, with no zero-point energy unless they say so. The slab is Cu64, with its lowest 32 atoms held, in a cell of 0.90 nm² by 25 Å, with a dipole correction. Its k-mesh is 2×2 shifted for structures and 4×4 shifted for energies, which are extrapolated from a Gaussian smearing of 0.2 eV. Each energy had a search for lower electronic states. rev-vdW-DF2's also tested for a magnet, and the other methods have spin only where it found one. Free molecules and solids were relaxed in rev-vdW-DF2 too, in cells and meshes of their own, and each method has one cutoff for them and the slab. Atoms count as bonded within 1.22 times the sum of their covalent radii plus 0.1 Å, and hollows of different stacking aren't told apart. Wavenumbers are with the slab held still, so by the reduced mass the stretch of a bond to one of its atoms is too low, by up to about half where that atom is much the lighter.", "search": "The learned potential PET-MAD relaxed 112 starts, which were made by docking it at random sites. It then tried 96 changes to the lowest. Another learned potential relaxed 144 more starts. DFT relaxed 2 of the proposed structures.", "known_errors": ["Against 9 binding energies of H, O and small molecules on Ru, Rh and Ir, derived from measurements, the mean absolute error was 0.33 eV (29% of the mean size) in rev-vdW-DF2, 0.49 (43%) in r²SCAN+rVV10, 0.33 (29%) in optB88-vdW and 0.29 (25%) in RPBE. In rev-vdW-DF2, all of them were too strong. RPBE's error is mostly that of NH₃ and two alkanes, which it binds too weakly or not at all. In rev-vdW-DF2, 7 differences between them of over 0.2 eV (0.61 on average) were 25% off, and 100% had the right sign. So rev-vdW-DF2 missed our pass mark (0.2 eV and 25%, with differences under 50% off and 85% right in sign). Trends between faces are barely tested. No measured case had a halogen, a precursor or a large ligand, or was on Mo or a compound.", "A random 75 early fragments were searched again, about three times as hard and from another seed. In rev-vdW-DF2 that found a state over 0.1 eV lower (3% of a mean formation energy) in 6 of them, by at most 0.8 eV. The larger ones among them had had about 50 to 65 starts on PET-MAD, where later ones have 112."], "formation_energy_eV": {"reaction": "4 CH4(g) + 2 NH3(g) → CH3NC(CH3)NC* + 8 H2(g)", "rev-vdW-DF2": 5.67, "r²SCAN+rVV10": 6.17, "optB88-vdW": 5.54, "RPBE": 7.39, "range": "1.85 eV, 30% of their mean size (0.63 eV without RPBE)", "signs": "agree"}, "in_rev-vdW-DF2": {"bonded": "C to 3 Cu; N to 1 Cu", "bonds_to_the_slab_Å": {"C1–Cu(s)": [1.97, 1.98, 1.99], "N8–Cu(s)": [2.03]}, "own_bonds_Å": {"C1–N2": 1.26, "N2–C3": 1.36, "C3–C4": 1.5, "C3–N8": 1.32, "N8–C9": 1.47}, "bader_charge_e": -0.51, "bader_charges_e": {"C1": 0.32, "N2": -1.27, "C3": 1.05, "C4": 0.03, "N8": -1.08, "C9": 0.32}, "work_function_eV": {"clean": 5.02, "with_it": 3.87}, "d_band_centre_of_the_bonded_atoms_when_clean_eV": -2.44, "largest_move_of_a_slab_atom_Å": 0.27, "wavenumbers_cm-1": "35 68 102 106 141 184 193 250 290 317 337 354 535 540 577 801 971 1006 1055 1066 1110 1270 1349 1375 1414 1419 1428 1441 1465 1586 2905 2948 2967 2981 2996 3064", "structure_Å": "C1 0.00 0.00 1.31; N2 0.00 -0.40 2.50; C3 -0.03 -1.64 3.05; C4 -0.07 -1.68 4.55; H5 -0.99 -2.17 4.91; H6 -0.03 -0.66 4.95; H7 0.78 -2.26 4.96; N8 -0.03 -2.72 2.30; C9 -0.07 -4.00 3.01; H10 -0.97 -4.09 3.64; H11 -0.09 -4.82 2.27; H12 0.82 -4.14 3.64; Cu(s) 1.35 -0.56 -0.04; Cu(s) 0.02 1.62 0.17; Cu(s) -1.34 -0.56 -0.03; Cu(s) 0.01 -2.77 0.27"}, "run_times": ["a search for a fragment's poses with the learned potential PET-MAD (76 atoms): 758 s on 16 vCPUs (AMD EPYC).", "relaxations with a learned potential, and not DFT (76 atoms): 31 s on one shared H100.", "rev-vdW-DF2 relaxation of a slab, 3 runs (64 to 76 atoms): 33 to 293 s each on 16 vCPUs (AMD EPYC).", "rev-vdW-DF2 single point on a slab, with a search for lower electronic states, 3 runs (64 to 76 atoms): 22 to 628 s each on 16 vCPUs (AMD EPYC, Intel Xeon).", "r²SCAN+rVV10 single point on a slab, with a search for lower electronic states, 2 runs (64 to 76 atoms): 210 to 393 s each on 16 vCPUs (AMD EPYC, Intel Xeon).", "optB88-vdW single point on a slab, with a search for lower electronic states, 2 runs (64 to 76 atoms): 73 to 76 s each on 16 vCPUs (AMD EPYC, Intel Xeon).", "RPBE single point on a slab, with a search for lower electronic states, 2 runs (64 to 76 atoms): 50 to 77 s each on 16 vCPUs (AMD EPYC, Intel Xeon).", "rev-vdW-DF2 force constants of an adsorbate by finite differences in the DFT code, 2 runs (76 atoms): 526 to 539 s each on 16 vCPUs (AMD EPYC)."]}